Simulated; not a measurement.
{"formula": "Ca3N2", "space_group": "Ia-3", "property": "phonon spectrum", "method": {"name": "harmonic phonons by finite displacements in r²SCAN", "program": "The DFT code for the forces and phonopy 4.13 for the interpolation, with our own scripts for the force constants and sums", "known_error": "In our tests of r²SCAN on insulators without moments, the highest optical frequency at Γ, without any longitudinal shift, was typically 1.3% from the measured one (91 crystals) and the entropy at 298 K 1.2% (62), with nine in ten within about 6 and 4%, but one soft polar mode was 30% too low."}, "notes": ["The force constants are from frozen waves at 2 distinct wavevectors, on a superlattice that is at least 11 Å across.", "The LO–TO splitting is from Born charges and ε∞ found by perturbation theory with r²SCAN.", "The optical frequencies at Γ are without the shift of the longitudinal modes.", "The sums over the modes are given whether or not the crystal survives to each temperature, and leave out anharmonicity and thermal expansion.", "An instability between the calculated wavevectors could be missed, as could a weak one to a uniform strain.", "The Debye temperature is that of a Debye spectrum with the same mean frequency, and can lie far from the usual one, which rests on the sound waves.", "The dispersion's lines are in the reciprocal axes of the conventional cell, and run from Γ up to the wave that doubles the primitive cell. A point with * is interpolated, which is least sure for the lowest branches, and can make a real mode imaginary. At ζ = 0 the longitudinal modes have their shift for that direction. Only the lowest and the highest modes are listed, and … stands for the rest.", "The remaining notes are on the crystal's structure and ground state.", "The gap in r²SCAN is typically 20 to 30% too narrow, by our tests."], "structure": {"cell": {"a": 11.402}, "sites": [["Ca", "48e", 0.096, 0.1396, 0.6326], ["N", "8a", 0, 0, 0], ["N", "24d", 0.2893, 0, 0.25]], "relaxed_in": "r²SCAN", "starting_structure": "a calculated one from the Materials Project"}, "values": {"has_imaginary_modes": false, "highest_frequency_cm-1": 518, "optical_frequencies_at_gamma_cm-1": [134, 134, 134, 141, 143, 143, 143, 143, 147, 147, 147, 152, 152, 152, 154, 154, 154, 154, 154, 157, 157, 158, 158, 158, 168, 168, 168, 178, 178, 178, 185, 185, 192, 192, 192, 196, 196, 209, 222, 226, 226, 226, 233, 233, 233, 240, 240, 240, 247, 247, 247, 258, 260, 260, 260, 265, 265, 265, 284, 284, 284, 285, 285, 291, 291, 291, 297, 297, 297, 305, 313, 321, 321, 322, 322, 322, 322, 322, 322, 331, 331, 331, 332, 332, 337, 337, 337, 342, 342, 342, 342, 346, 346, 346, 361, 361, 361, 378, 378, 381, 381, 381, 433, 457, 457, 457, 458, 458, 458, 466, 466, 466, 467, 467, 478, 478, 478], "highest_longitudinal_frequency_at_gamma_cm-1": 518, "frequencies_at_zone_boundary_cm-1": {"H": [94, 94, 95, 99, 99, 99, 110, 112, 112, 112, 118, 118, 134, 134, 134, 140, 140, 140, 151, 151, 167, 167, 167, 170, 170, 170, 170, 170, 170, 187, 187, 187, 198, 198, 198, 198, 198, 200, 200, 200, 213, 213, 213, 219, 219, 219, 221, 236, 236, 247, 248, 248, 248, 254, 257, 257, 275, 275, 275, 276, 276, 276, 294, 294, 294, 298, 298, 298, 300, 305, 305, 305, 308, 310, 310, 310, 324, 324, 324, 324, 324, 327, 327, 327, 330, 334, 334, 334, 334, 337, 337, 340, 340, 340, 344, 344, 345, 345, 345, 370, 386, 386, 386, 396, 396, 396, 428, 428, 433, 433, 465, 465, 465, 466, 502, 502, 502, 506, 506, 506]}, "dispersion_cm-1": {"(ζ, 0, 0)": {"ζ = 0": [0, 0, 0, 134, 134, 134, 141, 143, 143, 143, 143, 147, 147, 147, 152, 152, 152, 154, 154, 154, 154, 154, 157, 157, 158, 158, 158, 168, 168, 168, "…", 466, 466, 466, 467, 467, 477, 478, 478, 518], "ζ = 1/2*": [53, 53, 98, 111, 112, 114, 114, 118, 121, 123, 127, 139, 139, 140, 141, "…", 487, 492, 493, 494, 515], "ζ = 1": [94, 94, 95, 99, 99, 99, 110, 112, 112, 112, 118, 118, 135, 135, 135, 140, 140, 140, 151, 151, 167, 167, 167, 170, 170, 170, 170, 170, 170, 187, 187, 187, 198, 198, 198, 198, 198, 200, 200, 200, "…", 433, 433, 465, 465, 465, 466, 502, 502, 502, 506, 506, 506]}, "(ζ, ζ, 0)": {"ζ = 0": [0, 0, 0, 134, 134, 134, 141, 143, 143, 143, 143, 147, 147, 147, 152, 152, 152, 154, 154, 154, 154, 154, 157, 157, 158, 158, 158, 168, 168, 168, "…", 466, 466, 466, 467, 467, 477, 478, 478, 518], "ζ = 1/4*": [39, 42, 68, 114, 114, 118, 120, 130, 134, 135, 136, 137, 140, 144, 144, "…", 477, 480, 484, 490, 516], "ζ = 1/2*": [76, 76, 81, 81, 104, 104, 123, 123, 126, 126, 130, 130, 133, 133, 144, 144, 149, 149, 153, 153, 155, 155, 167, 167, 172, 172, 178, 178, 184, 184, "…", 471, 471, 472, 472, 480, 480, 489, 489, 507, 507]}, "(ζ, ζ, ζ)": {"ζ = 0": [0, 0, 0, 134, 134, 134, 141, 143, 143, 143, 143, 147, 147, 147, 152, 152, 152, 154, 154, 154, 154, 154, 157, 157, 158, 158, 158, 168, 168, 168, "…", 466, 466, 466, 467, 467, 477, 478, 478, 518], "ζ = 1/2*": [89, 89, 89, 89, 90, 90, 90, 90, 134, 134, 134, 134, 136, 136, 136, 136, 158, 158, 158, 158, 168, 168, 168, 168, 180, 180, 180, 180, 181, 181, 181, 181, 188, 188, 188, 188, 203, 203, 203, 203, 213, 213, 213, 213, 224, 224, 224, 224, 246, 246, 246, 246, 251, 251, 251, 251, 268, 268, 268, 268, "…", 372, 372, 372, 372, 431, 431, 431, 431, 460, 460, 460, 460, 475, 475, 475, 475, 500, 500, 500, 500], "ζ = 1": [94, 94, 95, 99, 99, 99, 110, 112, 112, 112, 118, 118, 135, 135, 135, 140, 140, 140, 151, 151, 167, 167, 167, 170, 170, 170, 170, 170, 170, 187, 187, 187, 198, 198, 198, 198, 198, 200, 200, 200, "…", 433, 433, 465, 465, 465, 466, 502, 502, 502, 506, 506, 506]}}, "density_of_states": {"bin_width_cm-1": 40, "percent_of_modes": [0, 1, 5, 11, 14, 9, 10, 12, 19, 4, 3, 6, 4]}, "mean_frequency_cm-1": 273, "mean_frequency_by_element_cm-1": {"Ca": 216, "N": 357}, "debye_temperature_of_the_mean_frequency_K": 523, "widest_gap_cm-1": 0, "zero_point_energy_meV_per_atom": 50.7, "vibrational_free_energy_meV_per_atom": {"50 K": 51, "100 K": 49, "200 K": 39, "298 K": 20, "600 K": -77, "1000 K": -264}, "vibrational_entropy_J_per_K_mol_atoms": {"50 K": 0.9, "100 K": 4.8, "200 K": 14.4, "298 K": 22.4, "600 K": 38.4, "1000 K": 50.8}, "isochoric_heat_capacity_J_per_K_mol_atoms": {"50 K": 2.6, "100 K": 9.4, "200 K": 18.1, "298 K": 21.3, "600 K": 24.0, "1000 K": 24.6}, "isochoric_specific_heat_at_298_K_J_per_g_K": 0.719, "mean_on_site_force_constant_N_per_m": {"Ca": 125, "N": 112}, "rms_displacement_along_one_axis_at_298_K_Å": {"Ca": 0.084, "N": 0.089}, "rms_displacement_along_one_axis_at_0_K_Å": {"Ca": 0.048, "N": 0.062}}, "measured": ["Measured: heat capacity 110.88 J/(mol K) (298.15 K).", "Measured: heat capacity 114 J/(mol K), or 22.8 J/(K·mol of atoms) (298 K).", "Measured: standard entropy 105 J/(mol K) (single crystal, 298 K).", "Measured: standard entropy 25 cal/(mol K) (298 K).", "Measured: standard entropy 21.3 J/(K·mol of atoms) (298 K)."], "ground_state": {"method": "r²SCAN", "program": "dft", "energy_above_hull_meV_per_atom": 0, "magnetic_order": "none"}, "notes_on_the_results": {"notes": ["The zone's boundary is listed only where a wave doubles the cell. The softest mode there has 87% of its kinetic energy on Ca and 13% on N.", "The spectrum has no gap wider than 6 cm⁻¹."]}, "run_times": {"this_property": ["r²SCAN single point (40 atoms, 32 k-points): 42 s on 4 vCPUs (AMD EPYC).", "r²SCAN single point, 18 runs: from 24 s (40 atoms, 32 k-points) to 68 s (80 atoms, 16 k-points) on 16 vCPUs (AMD EPYC), summing to 13 min.", "r²SCAN DFPT permittivity and Born charges with their ground state (40 atoms, 3×3×3 k-mesh, further k-points of its own for the field's response): 88 s on 16 vCPUs (AMD EPYC).", "phonopy, phonon spectrum and thermal properties from given force constants (40 atoms): 5 s on 4 vCPUs (AMD EPYC).", "phonopy, phonon density of states from given force constants (40 atoms): 3 s on 4 vCPUs (AMD EPYC).", "phonopy, phonon dispersion from given force constants (40 atoms): 2 s on 4 vCPUs (AMD EPYC).", "Together these used 3.8 vCPU-hours."]}}